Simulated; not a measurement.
{"formula": "Sr6RhAg", "space_group": "P-31c", "property": "relaxed structure and formation energy", "method": {"name": "r²SCAN", "program": "dft", "known_error": "On alloys and other crystals with few anions or none in our tests, it missed measured formation enthalpies by 0.05 eV per atom and volumes by 1.5% on average. Its competing phases and elements may have used any of our builds. Put on one zero, their energies agreed within 0.13 meV per atom in nine of ten, but about one magnetic run in fifty ended in another state."}, "notes": ["A learned potential took the relaxation's first steps, and DFT finished it. No distortion of lower symmetry was looked for, except any that an order of spins or orbitals brings, so the crystal may be unstable against one.", "The hull is built from a list of measured and predicted phases of these elements, in the same method. Most of those were relaxed by a learned potential and then loosely by DFT, which in a few left the potential's cell as it was.", "In our tests the cohesive energies of 22 transition metals missed by 0.4 eV per atom on average, and a compound carries its elements' errors in proportion.", "The states at the Fermi level are averaged over about 0.1 eV.", "The formation energy is relative to fcc Sr (ferromagnetic in r²SCAN, unlike the real metal; the moments lower that metal by about 8 meV per Sr atom), fcc Rh and fcc Ag.", "Our list of phases has no other structure of this formula, so none was compared."], "structure": {"cell": {"a": 7.492, "c": 14.576}, "sites": [["Sr", "12i", 0.0015, 0.3196, 0.6186], ["Rh", "2b", 0, 0, 0], ["Ag", "2c", "1/3", "2/3", 0.25]], "relaxed_in": "r²SCAN", "before_relaxation": {"source": "a calculated one from the Alexandria database", "space_group": "P-31c", "cell": {"a": 7.49, "c": 14.542}, "sites": [["Sr", "12i", 0.0054, 0.3229, 0.619], ["Rh", "2b", 0, 0, 0], ["Ag", "2c", "1/3", "2/3", 0.25]]}}, "values": {"formation_energy_eV_per_atom": -0.166, "energy_above_hull_meV_per_atom": 24, "cohesive_energy_eV_per_atom": 2.55, "band_gap_eV": 0.0, "states_at_fermi_level_per_eV_per_atom": 0.71, "unenhanced_sommerfeld_coefficient_mJ_per_K2_per_mol_of_atoms": 1.68, "density_g_per_cm3": 3.45, "volume_Å3_per_atom": 44.29, "magnetic_order": "none", "dimensions_of_bonding": 3, "is_polar": false, "nearest_neighbours_Å": {"Sr–Rh": 2.95, "Sr–Ag": 3.2}, "neighbours": {"Sr": "1 Rh at 2.95 Å and 1 Ag at 3.20 Å (Rh–Sr–Ag 134°)", "Rh": "6 Sr at 2.95 Å [octahedron]", "Ag": "6 Sr at 3.20 Å [octahedron, angles 88 to 94°]"}, "lowest_mixture_of_other_formulas": [{"formula": "Sr6Rh", "space_group": "Pnma", "share_of_atoms": 0.656, "formation_energy_eV_per_atom": -0.149, "structure_is_from": "Alexandria"}, {"formula": "SrAg", "space_group": "Pnma", "share_of_atoms": 0.219, "formation_energy_eV_per_atom": -0.289, "structure_is_from": "the Materials Project"}, {"formula": "Sr5Rh2Ag", "space_group": "I4/mcm", "share_of_atoms": 0.125, "formation_energy_eV_per_atom": -0.232, "structure_is_by_analogy": true}], "energy_above_that_mixture_meV_per_atom": 24}, "notes_on_the_results": {"notes": ["No moments survive from a start with parallel spins."]}, "run_times": {"relaxation_and_ground_state": ["The learned potential PET-MAD, first guess at the structure, which DFT may not use (16 atoms): 10 s on 4 vCPUs (Intel Xeon).", "r²SCAN single point, 2 runs (16 atoms): 18 s (75 k-points, light settings) and 71 s (18 k-points, spin-polarised) on 4 vCPUs.", "r²SCAN single point (16 atoms, 75 k-points, spin-polarised, light settings): 30 s on 16 vCPUs (AMD EPYC).", "r²SCAN relaxation, 2 runs (16 atoms): 12 s (196 k-points, 2 steps) and 13 s (75 k-points, 4 steps) on 16 vCPUs (AMD EPYC).", "r²SCAN single point with band energies (16 atoms, 75 k-points, bands at 68 k-points): 26 s on 16 vCPUs (AMD EPYC).", "Together these used 28 vCPU-minutes."]}}